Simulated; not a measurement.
{"formula": "P3N5", "space_group": "C2/c", "property": "band gap", "method": {"name": "HSE06, without phonons or spin–orbit coupling, but for the values that name the coupling", "program": "dft"}, "notes": ["Coordinates of k are in the reciprocal axes of the conventional cell.", "The remaining notes are on the crystal's structure and ground state.", "A measured crystal that otherwise matches it is reported with a distortion to a lower symmetry, which the calculated one lacks."], "structure": {"cell": {"a": 8.132, "b": 5.862, "c": 9.183, "beta": 115.73}, "sites": [["P", "4e", 0, 0.4825, 0.25], ["P", "8f", 0.134, 0.2041, 0.0551], ["N", "4a", 0, 0, 0], ["N", "8f", 0.1315, 0.3612, 0.1914], ["N", "8f", 0.1448, 0.3554, 0.9001]], "relaxed_in": "r²SCAN", "starting_structure": "a measured one from the Crystallography Open Database"}, "values": {"band_gap_eV": 5.06, "gap_type": "indirect", "valence_top_at": "Γ", "conduction_bottom_at": "zone-boundary point k = (0.5, 0.5, 0)", "least_direct_gap_eV": 5.33, "least_direct_gap_at": "zone-boundary point k = (0.5, 0.5, 0)", "band_gap_with_spin_orbit_eV": 5.06}, "measured": ["Measured on P3N5 (amorphous): optical gap 5.1 eV (film, approximate value)."], "ground_state": {"method": "r²SCAN", "program": "dft", "energy_above_hull_meV_per_atom": 0, "band_gap_eV": 4.15, "magnetic_order": "none"}, "notes_on_the_results": {"notes": ["Spin–orbit coupling doesn't change the gap in r²SCAN on this structure, and so is taken not to change HSE06's.", "The remaining notes are on the crystal's structure and ground state.", "The crystal's relaxation began in space group Cc with 16 atoms in the primitive cell, and ended within 0.03 Å of the higher symmetry of space group C2/c."], "on_the_method": {"known_error": "In our tests on crystals other than halides to which it gave 4 to 6 eV, HSE06 missed 14 measured band gaps by 0.4 eV on average, nearly always too narrow, and 28 edges of absorption by as much, either way."}}, "run_times": {"this_property": ["HSE06 single point with band energies (16 atoms, 30 k-points, bands at 2 k-points): 85 s on 16 vCPUs (AMD EPYC).", "r²SCAN+SOC single point with band energies (16 atoms, 50 k-points, with a search for the band edges): 72 s on 16 vCPUs (AMD EPYC).", "Together these used 42 vCPU-minutes.", "Of these, the runs added for a study of the band edges with spin–orbit coupling used 19 vCPU-minutes."]}}